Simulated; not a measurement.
{"formula": "NdI2Br", "space_group": "C2/m", "property": "refractive index and optical absorption", "method": {"name": "r²SCAN+rVV10 by independent particles, moved to HSE06's gap, without excitons, local fields, phonons or spin–orbit coupling", "program": "our DFT code", "known_error": "We have no test with 4f electrons held in the core, and in our tests on 54 other crystals with direct gaps over 1.2 eV, it missed the refractive index measured below the gap by 3% on average."}, "notes": ["Local fields would lower the index and the absorption most for light polarised perpendicular to its layers. In our tests on four layered semiconductors, that index less the one within the layers was 0.2 to 0.6 too high, so a large birefringence may be half the real one, and a small one many times too small or of the wrong sign. If p, d or f levels of I form a band edge, spin–orbit coupling mixes them, which can brighten a weak or forbidden transition, though not one that parity forbids, and can shrink the spread between polarisations. The 4f electrons of Nd are held in the core, so every transition from or to them is missing, and the real crystal can absorb light below these onsets.", "The onsets share the error of HSE06's gap. In our tests on six semiconductors with 4f electrons in the core, HSE06's gap was narrower than the measured one, mostly an edge of absorption, by 0.35 eV on average and by up to 0.6.", "Coordinates of k are in the reciprocal axes of the conventional cell.", "The remaining notes are on the crystal's structure and ground state.", "Nd is calculated as trivalent, with its 4f electrons held in the core, so their moment and levels are left out. Its PAW file is pslibrary's, regenerated with an added f projector that was set by agreement with VASP.", "The gap in r²SCAN+rVV10 is usually too narrow, but the 4f levels that are left out, above all Pr's and Tb's, can really lie inside a wide gap, and make the real one narrower still.", "With spin–orbit coupling a gap in r²SCAN+rVV10 is usually too narrow, so it needn't be nearer the real one than the gap without.", "The ground state's values with spin–orbit coupling are our DFT code's without it, plus the changes that VASP finds in r²SCAN, since our DFT code can't add it with our PAW files that hold 4f electrons in the core."], "caution": "Some of these results are doubtful; see the notes after them.", "values": {"refractive_index_at_long_wavelengths": 2.0, "electronic_permittivity": 3.99, "refractive_index_at_589_nm": 2.08, "refractive_index_at_589_nm_by_polarisation": {"at 44° from c": 2.04, "along b": 2.07, "at 24° from a": 2.13}, "birefringence_at_long_wavelengths": 0.075, "birefringence_at_589_nm": 0.095, "abbe_number": 16, "onset_of_direct_absorption_at_1_per_μm_eV": 3.9, "onset_above_band_gap_eV": 0.37, "onset_of_direct_absorption_at_10_per_μm_eV": 4.13, "direct_absorption_at_589_nm_per_μm": 0, "efficiency_of_an_ideal_solar_cell_0.5_μm_thick_by_direct_absorption_percent": 0.2}, "structure": {"cell": {"a": 7.735, "b": 12.998, "c": 7.359, "beta": 109.79}, "sites": [["Nd", "4g", 0, 0.1638, 0], ["I", "8j", 0.2481, 0.1669, 0.7433], ["Br", "4i", 0.215, 0, 0.2388]], "relaxed_in": "r²SCAN+rVV10", "starting_structure": "a calculated one, made by putting other elements into a structure from the Materials Project or the Crystallography Open Database and relaxing it with the learned potential PET-OMat"}, "ground_state": {"method": "r²SCAN+rVV10", "program": "our DFT code", "energy_above_hull_meV_per_atom": 66, "magnetic_order_without_4f_moments": "none"}, "notes_on_the_results": {"notes": ["Every transition is moved up by 0.58 eV, which makes the least direct gap 3.60 eV, as in HSE06. The band gap in HSE06 is 3.53 eV, and without phonons nothing is absorbed between the two.", "The transition across r²SCAN+rVV10's least direct gap, at the zone-boundary point k = (0, 1, 0), is forbidden or nearly so: its Kane energy 2|p|²/m is under 0.01 eV. The first transition at that point whose mean Kane energy is 1 eV or more lies 0.85 eV higher.", "Some polarisation reaches 1 per μm at 3.85 eV, and at 4.05 eV all of them do, a spread of 0.19 eV. The first polarisation lies at 35° from a and the last along b, 90° apart.", "Up to 11 eV, the mean ε₂, smoothed by 0.1 eV, has peaks of 5.2 at 4.7 eV and 5.9 at 7.1 eV.", "Spin–orbit coupling, which is left out, narrows the least direct gap by an estimated 0.14 eV, and may move the onsets by as much.", "The remaining notes are on the crystal's structure and ground state.", "The ground state's band edges weren't searched for again with spin–orbit coupling, so its gap with that may be too wide."]}, "run_times": {"this_property": ["Our DFT code, HSE06 single point with band energies (8 atoms, 3×3×3 k-mesh, bands at 5 k-points): 1.8 min on 16 vCPUs (Intel Xeon).", "Our DFT code, r²SCAN+rVV10 single point with independent-particle optics (8 atoms, 60 k-points, 120 bands, k·p interpolation between the k-points): 1.8 min on 4 vCPUs (Intel Xeon).", "Our DFT code, r²SCAN+rVV10 single point with independent-particle optics (8 atoms, 60 k-points, 1 k-point for the optics, 33 empty bands): 49 s on 4 vCPUs (Intel Xeon).", "Together these used 40 vCPU-minutes."]}}